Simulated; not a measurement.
{"formula": "NiPd", "space_group": "C2/m", "property": "phonon-limited electrical resistivity", "method": {"name": "Harmonic phonons and their coupling to each spin's electrons by linear response in PBEsol, without spin–orbit coupling, and then the Boltzmann equation with the spins held in the ground state's order, whose result our own script scales to the converged plasma energies", "program": "dft", "known_error": "It leaves out magnons and disorder of the spins, and in our tests it gave 0.24 to 0.79 times the measured resistivities of seven magnets that are ordered at 300 K, and Fe's current a polarisation of 21%, against 77% measured in a film (arXiv:2412.20531)."}, "notes": ["Ni and Pd are ordered here on sites with like surroundings, over which a real sample may mix them at random. The resistivity is the ordered model's. Scattering by disorder is left out, and can far outweigh the phonons', so the disordered alloy's may be many times higher.", "The mesh of phonons stands for a supercell 11 Å wide.", "The resistivity that is given without an axis is the inverse of the conductivity's mean over directions, any mean free path is a mean too, and each plasma energy a root mean square.", "The current is shared between the spins by Ziman's formula, as if only phonons scattered, and no collision flipped a spin.", "Magnons and disorder of the spins are left out. They add to the resistivity and mix the two spins' currents, the more so the nearer the ordering temperature is, which isn't calculated here.", "A magnet's phonons are interpolated plainly, with no correction from the mesh for the Fermi surface, which can put λ a fifth or more off.", "These numbers are for spins that are held in order, which can itself make directions differ. If the real crystal orders only below 300 K, or not at all, then at 300 K its current isn't polarised, and any disordered moments may scatter more than the phonons do.", "It's in PBEsol since we don't run r²SCAN's linear response on magnets.", "The remaining notes are on the crystal's structure and ground state.", "r²SCAN can give a metal moments that are too large, or that the real one lacks, and can choose the wrong order."], "caution": "Some of these results are doubtful; see the notes after them.", "structure": {"cell": {"a": 8.85, "b": 2.673, "c": 4.493, "beta": 103.73}, "sites": [["Ni", "4i", 0.1364, 0, 0.372], ["Pd", "4i", 0.3831, 0, 0.1481]], "relaxed_in": "r²SCAN", "starting_structure": "a calculated one from the Alexandria database"}, "values": {"resistivity_300K_microohm_cm": 2.9, "resistivity_by_axis_300K_microohm_cm": {"a": 3.5, "b": 2.5, "c": 3.0}, "current_weighted_mean_free_path_300K_nm": 61, "currents_spin_polarisation_towards_the_majority_percent": 85, "largest_size_of_that_polarisation_along_any_direction_percent": 88, "carriers_by_spin": {"majority": {"plasma_energy_eV": 4.5, "states_at_fermi_level_per_eV_per_atom": 0.15, "electron_phonon_coupling_lambda": 0.063, "transport_electron_phonon_coupling": 0.061}, "minority": {"plasma_energy_eV": 3.8, "states_at_fermi_level_per_eV_per_atom": 1.51, "electron_phonon_coupling_lambda": 0.47, "transport_electron_phonon_coupling": 0.51}}}, "ground_state": {"method": "r²SCAN", "program": "dft", "energy_above_hull_meV_per_atom": 44, "magnetic_order": "ferromagnetic"}, "notes_on_the_results": {"notes": ["The values aren't for the structure given, but for the one to which it relaxes again in PBEsol, where its volume is 2.3% smaller. The moments within its atoms' spheres are 10% below the ground state's, and its net moment is 1.06 μB per formula unit, against the ground state's 1.14.", "Any mean free path isn't scaled to the converged plasma energies, and its convergence wasn't checked. With an eighth of the points on the mesh for the Fermi surface, the resistivity differs by up to 5%. For any spin that carries much of the current, the full mesh's density of states is within 3% of the converged one. The phonons' own mesh wasn't refined. At q = (0.5, 0.5, 0), q = (0.5, 0.5, −0.5), q = (1, 0, 0) and q = (1, 0, −0.5) in the reciprocal axes of the cell that is given, where a distortion would double the primitive cell, the phonons are merely interpolated, so an instability there could be missed."]}, "run_times": {"this_property": ["PBEsol single point (4 atoms, 160 k-points, spin-polarised): 5 s on 4 vCPUs (AMD EPYC).", "PBEsol relaxation, 2 runs (4 atoms, spin-polarised): 11 s (784 k-points, 6 steps) and 31 s (4,320 k-points, 5 steps) on 16 vCPUs (AMD EPYC).", "PBEsol DFPT electron–phonon coupling with its ground state and Boltzmann resistivity (4 atoms, 810 k-points, 30-point q-mesh, 15,360-point fine k- and q-mesh, spin-polarised): 87 min on 60 vCPUs (Intel Xeon).", "Together these used 88 vCPU-hours."]}}